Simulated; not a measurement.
{"formula": "Au7Zn2Al2", "space_group": "Imm2", "property": "optical response and colour of a metal", "method": {"name": "r²SCAN", "program": "dft", "known_error": "In our tests on 21 metals, its reflectance near 633 nm missed the measured one by 4 percentage points in the median, but by 19 to 28 in copper, TiN and AuAl₂, and in an earlier test by 38 in VN."}, "notes": ["The spectrum is that of independent particles, without local fields or spin–orbit coupling. The free electrons' damping isn't calculated, but taken as 0.1 eV. The transitions between bands are smeared by 0.1 eV, and their lifetimes, which would smooth peaks and dips, are left out.", "A reflectance is a flat surface's at normal incidence, and the colour is that of its mirror reflection in daylight. They and ε are means over polarisations. The film is free-standing and has that mean ε, and the sunlight is AM1.5G. The sphere is far smaller than the wavelength, and a value for a range is a mean over photon energy.", "r²SCAN puts the filled d bands of Au too high, so any transitions from them begin too low, in a true metal by some tenths of an eV.", "The lowest plasmon is taken as the first energy at which ε₁ rises through zero with an ε₂ under 2, or under 5 if that zero is sharp."], "values": {"unscreened_plasma_energy_of_free_electrons_eV": 6.72, "least_unscreened_plasma_energy_over_polarisations_eV": 5.79, "polarisation_of_plasmon_and_onset": "along a", "lowest_plasmon_eV": null, "interband_onset_eV": null, "reflectance_percent": {"450 nm": 71, "550 nm": 72, "633 nm": 75, "650 nm": 76}, "permittivity_at_633_nm": {"ε1": -17, "ε2": 17}, "interband_ε2": {"0.5 eV": 145, "0.75 eV": 64, "1 eV": 45, "1.25 eV": 31, "1.5 eV": 24, "2 eV": 16, "3 eV": 7.7, "5 eV": 4.0}, "plasmonic_quality_−ε1/ε2_at_633_nm": 1.0, "colour_CIELAB": {"L*": 88, "a*": 0, "b*": 1, "C*": 1}, "sunlight_absorbed_by_an_opaque_piece_percent": 22, "daylight_through_a_10_nm_film_percent": 23, "width_of_hyperbolic_range_eV": 0.0, "absorption_of_a_small_sphere_in_water_um2_per_um3": {"400 to 700 nm": 15, "700 to 1350 nm": 2.5}, "mean_interband_ε2_from_800_to_2500_nm": 53}, "structure": {"cell": {"a": 4.285, "b": 12.049, "c": 7.065}, "sites": [["Au", "2a", 0, 0, 0], ["Au", "4d", 0, 0.1354, 0.3407], ["Au", "4d", 0, 0.3417, 0.5535], ["Au", "4d", 0, 0.3527, 0.1313], ["Zn", "2a", 0, 0, 0.6365], ["Zn", "2b", 0, 0.5, 0.8306], ["Al", "4d", 0, 0.2021, 0.8438]], "relaxed_in": "r²SCAN", "starting_structure": "a calculated one from the Alexandria database"}, "ground_state": {"method": "r²SCAN", "program": "dft", "energy_above_hull_meV_per_atom": 37, "magnetic_order": "none"}, "notes_on_the_results": {"notes": ["The free electrons' plasma energy is 6.72 eV (7.5 along a, 5.8 along b and 6.7 along c). The plasmon is given for light polarised along a, where the crystal conducts best. That polarisation's ε₁ first rises through zero at 5.99 eV, but with an ε₂ of 4.4 that is too damped to count as a plasmon. With such a loss a zero counts only if its width is under a fifth of its energy, and this one's width is more than that energy. That polarisation has no plasmon up to 22 eV.", "For light polarised along a, the ε₂ of the transitions between bands is already over 1 at 0.3 eV, the lowest energy that is looked at, so no onset is given.", "At 633 nm, depending on the polarisation, it reflects 78% along a, 77% along b and 69% along c, a contrast of 9 points.", "The absorption of a small sphere of it in water has no strong, clear peak between 0.5 and 5 eV, but rises to 98 μm² per μm³ by 5 eV. The sphere's plasmon needs ε₁ near −3.5 and a small ε₂.", "From 6.78 eV to 8 eV, the highest that is looked at, ε₁ is negative for one polarisation and positive for another, and that is the widest of several such stretches. But to count as hyperbolic it has to be larger in size than ε₂ in both, and no such range is 0.05 eV wide. Within that stretch it comes nearest at 7.21 eV, where ε is −0.16 + 4.1i along a, 0.17 + 4.3i along b and 0.04 + 4.1i along c."]}, "run_times": {"this_property": ["r²SCAN single point with independent-particle optics (11 atoms, 320 k-points, 160-point k-mesh for the optics, 139 bands, k·p interpolation between the k-points): 2.2 min on 4 vCPUs (AMD EPYC)."]}}